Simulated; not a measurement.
{"formula": "Sr2Au4InGa3", "space_group": "P-4m2", "property": "orbital make-up of the electronic states", "method": {"name": "r²SCAN, with Löwdin's projections of the states", "program": "our DFT code", "known_error": "In our tests on 61 crystals, our DFT code and VASP agreed within 0.05 eV on a centre and 1 point on a share nine times in ten, but another choice of orbitals often changes a share by 10 to 60% of itself, and typically moves a centre by 0.1 eV, or by 0.3 for an early metal's d and 0.7 for a metal's p."}, "notes": ["Our DFT code projects the states on free atoms' orbitals, made orthogonal by Löwdin's method, and our own script averages over energy, so counts and shares are approximate.", "A shell's centre is the mean energy of the middle 80% of its filled states, over all its element's atoms, and its marks are the means around their 10% and 90% points. Its count includes its share of the bonds, so a formally empty shell has one too.", "Energies are from the Fermi level, and states are counted down to −12 eV, or −17 for In 5s, In 5p, Ga 4s and Ga 4p. A shell may have gaps between its marks, so its centre is a mean and needn't be a level. Weight in a distant band can pull a mark far out, and the centre too.", "Densities of states are of both spins, and are converged to about 5%, except beside narrow peaks and in dips. Those at the Fermi level are averaged over about 0.1 eV, so beside a steep edge they take in its tail.", "The rest of the states lies in shells that aren't named, such as most elements' outer s, or in no orbital, as between the atoms. Most metals' empty p shells aren't projected on, so their neighbours' counts and shares take in part of that weight.", "The empty d shell of Sr is projected on for the shares, and not for the counts.", "The d shell of Sr is wide enough to take in part of the neighbours' states, so its weight at the Fermi level can be too high.", "These states are calculated without spin–orbit coupling, which would split Au 5d and In 5p."], "structure": {"cell": {"a": 4.518, "c": 10.877}, "sites": [["Sr", "2g", 0, 0.5, 0.2421], ["Au", "1a", 0, 0, 0], ["Au", "1b", 0.5, 0.5, 0], ["Au", "2g", 0, 0.5, 0.6442], ["In", "1c", 0.5, 0.5, 0.5], ["Ga", "1d", 0, 0, 0.5], ["Ga", "2g", 0, 0.5, 0.8793]], "relaxed_in": "r²SCAN", "starting_structure": "a calculated one from the Alexandria database"}, "values": {"filled_shells": {"Au 5d": {"electrons_per_atom": 9.6, "centre_eV": -5.0, "lower_mark_eV": -6.0, "upper_mark_eV": -3.9}, "In 5s": {"electrons_per_atom": 1.3, "centre_eV": -5.65, "lower_mark_eV": -8.8, "upper_mark_eV": -1.6}, "In 5p": {"electrons_per_atom": 2.4, "centre_eV": -3.08, "lower_mark_eV": -7.3, "upper_mark_eV": -0.3}, "Ga 4s": {"electrons_per_atom": 1.5, "centre_eV": -6.32, "lower_mark_eV": -8.9, "upper_mark_eV": -1.5}, "Ga 4p": {"electrons_per_atom": 2.5, "centre_eV": -2.96, "lower_mark_eV": -6.4, "upper_mark_eV": -0.3}}, "states_at_the_fermi_level_per_eV_per_atom": 0.41, "mean_states_per_eV_per_atom_in_ranges_from_the_fermi_level": {"−1.5 to 0 eV": 0.4, "−0.3 to 0 eV": 0.45, "0 to 0.3 eV": 0.41, "0 to 1.5 eV": 0.36}, "shares_at_the_fermi_level_percent": {"Ga 4p": 40, "Sr 4d": 23, "In 5p": 11, "Au 5d": 10, "Ga 4s": 4, "In 5s": 1, "the rest": 10}, "states_at_the_fermi_level_per_eV_per_atom_of_its_element": {"Sr 4d": 0.48, "Au 5d": 0.097, "In 5s": 0.049, "In 5p": 0.46, "Ga 4s": 0.054, "Ga 4p": 0.55}}, "ground_state": {"method": "r²SCAN", "program": "our DFT code", "energy_above_hull_meV_per_atom": 6, "magnetic_order": "none"}, "notes_on_the_results": {"notes": ["Within 1.5 eV of the Fermi level the density of states, per eV and atom and averaged over about 0.1 eV, is highest (0.52) at −0.35 eV. Within 1.5 eV of the Fermi level it is lowest (0.30) at +1.35 eV."]}, "run_times": {"this_property": ["Our DFT code, r²SCAN single point with density of states, 2 runs (10 atoms, 256 k-points, 1,350-point k-mesh for the density of states): 34 to 40 s each on 16 vCPUs (AMD EPYC).", "Of these, the runs added for the analysis of the shells (methods run: r²SCAN) used 9.1 vCPU-minutes.", "Of these, the runs added for the analysis of the Fermi level (methods run: r²SCAN) used 11 vCPU-minutes.", "A calculation may also rest on runs that weren't added for it."]}}